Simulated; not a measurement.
{"conductor": "Pd2Si (Fe2P type)", "space_group": "P-62m (189)", "shape": "a free-standing wire along [0001]", "atoms_in_the_bare_cut's_repeat": "Pd20Si10", "nominal_diameter_nm_at_r²SCAN's_lattice": 1.24, "series": ["The wires of Pd2Si (Fe2P type) along [0001]", "Conductors' bare wires of about 1.25 nm in diameter"], "about": "The ballistic conductance counts the channels that are open along the current, with the atoms at rest. It's the most that this perfect periodic structure could pass, with ideal contacts, and isn't a resistivity: a real line conducts far less once it's longer than a mean free path, and roughness can scatter its surface's states most.", "method": "Plane-wave PAW DFT in VASP, in r²SCAN, PBEsol, RPBE and PBEsol+SOC, at 450 eV, with the datasets Si and Pd, about 11 Å of vacuum and no dipole correction. The structure is r²SCAN's, and in PBEsol and RPBE it's scaled evenly to that method's own bulk volume, without being relaxed again. PBEsol+SOC adds spin–orbit coupling to PBEsol's converged potential, without further self-consistency. The self-consistent run, which gives the work function, has a Gaussian smearing of 0.06 eV, and k-points that span 60 Å or more. In its fixed potential we took the bands and their slopes at 54 k-points in r²SCAN, on a mesh that is 3 times as fine near the Fermi level. Our own script then continued each level linearly across its cell of that mesh, found the chemical potential at 300 K, and averaged the number of open channels over the electrons' energies. The bulk's values are calculated likewise, along the same direction. The nominal diameter and cross-section are those of a cylinder that holds the conductor's atoms at the bulk's mean volume for an atom. The excess energy is at 0 K, over as much of the bulk crystal as its atoms make. 1 fΩ m² is 10⁻¹⁵ Ω m², and one quantum is 77.5 µS.", "structure_found_by": "Of the round cuts of about this diameter through the crystal, we took the one that breaks the fewest bonds for its girth and keeps near the formula, by a count of bonds and not by DFT. It keeps r²SCAN's bulk lattice along its axis, in the shortest repeat. PBEsol relaxed all its atoms, both as cut and from a shaken start with no symmetry. The shaken one ended no lower, to within 9 meV, so r²SCAN then relaxed the other. Longer repeats and other packings weren't searched, so it needn't be the lowest form, and a real wire might reconstruct or break up. r²SCAN's relaxation has 0.1 eV of smearing, and k-points that span 80 Å or more. With those it also tried a start with parallel moments and one with mixed signs. No moment of 0.1 μB stayed that lowers the cell by 3 meV, so the final runs start with no spin. r²SCAN was also searched again with its final run's settings, from parallel and mixed moments, and the lowest settled state is taken if it's over 3 meV lower, in that method alone and with no further relaxation.", "tests": "Our sums gave free electrons' exact conductance within 1% in one, two and three dimensions, but they can miscount at a node or a small gap, usually upwards, unless the mesh there is very fine. Several metals' bulk conductances are within about 1% of those that a second code, our DFT code, gave by another method, and CoSi's and CuAl2's within 3%. A finer mesh moved most tested bulks' by at most about 1%. In six wires, of Cu, Ru, Mo, NiAl, CoSi and NbAs, a cutoff of 600 eV, 5 Å more vacuum or denser k-points in the self-consistent run moved r²SCAN's conductance by at most 1.3%, its excess energy by 0.2% and its work function by 0.09 eV (2%). Two other settings matter more. ", "lab_check": "The conductance hasn't been checked against measurements. The work functions missed our check, on 24 clean faces of ten elements, in films of 1.5 nm or more, against Derry, Kern and Worth's recommended values (as arXiv:1902.07811 quotes them). On average r²SCAN's were 0.28 eV (5.9%) off, PBEsol's 0.20 eV (4.2%) and RPBE's 0.41 eV (8.7%), mostly too low, where our mark was 5%. Their changes between faces were 38 to 43% off, against a mark of 35%, though about 89% had the right sign.", "results": {"r²SCAN": {"ballistic_conductance_along": {"[0001]": {"in_quanta_of_2e2_over_h": 4.9, "per_area_of_the_cross_section_per_fOhm_m2": 0.314, "the_bulk's_per_fOhm_m2": 0.469, "over_the_bulk's": 0.669, "quanta_with_the_chemical_potential_shifted_by_eV": {"-0.2": 7.89, "-0.1": 6.78, "+0.1": 4.22, "+0.2": 5.29}, "conductivity_over_the_bulk's_if_all_states_had_one_lifetime": 0.392}}, "density_of_states_at_the_chemical_potential_per_eV_and_atom_of_the_conductor": 0.26, "the_bulk's_density_of_states": 0.192, "work_function_eV": 4.58, "excess_energy_eV_per_atom": 0.507, "excess_energy_per_nominal_surface_J_m2": 1.78}, "PBEsol": {"lengths_scaled_by": 0.9935, "ballistic_conductance_along": {"[0001]": {"in_quanta_of_2e2_over_h": 4.55, "per_area_of_the_cross_section_per_fOhm_m2": 0.295, "the_bulk's_per_fOhm_m2": 0.478, "over_the_bulk's": 0.618, "quanta_with_the_chemical_potential_shifted_by_eV": {"-0.2": 7.98, "-0.1": 6.41, "+0.1": 4.44, "+0.2": 5.35}, "conductivity_over_the_bulk's_if_all_states_had_one_lifetime": 0.365}}, "density_of_states_at_the_chemical_potential_per_eV_and_atom_of_the_conductor": 0.251, "the_bulk's_density_of_states": 0.198, "work_function_eV": 4.65, "excess_energy_eV_per_atom": 0.553, "excess_energy_per_nominal_surface_J_m2": 1.97}, "RPBE": {"lengths_scaled_by": 1.0131, "ballistic_conductance_along": {"[0001]": {"in_quanta_of_2e2_over_h": 5.05, "per_area_of_the_cross_section_per_fOhm_m2": 0.315, "the_bulk's_per_fOhm_m2": 0.475, "over_the_bulk's": 0.662, "quanta_with_the_chemical_potential_shifted_by_eV": {"-0.2": 7.94, "-0.1": 7.03, "+0.1": 4.42, "+0.2": 4.92}, "conductivity_over_the_bulk's_if_all_states_had_one_lifetime": 0.37}}, "density_of_states_at_the_chemical_potential_per_eV_and_atom_of_the_conductor": 0.286, "the_bulk's_density_of_states": 0.212, "work_function_eV": 4.42, "excess_energy_eV_per_atom": 0.398, "excess_energy_per_nominal_surface_J_m2": 1.36}, "PBEsol+SOC": {"lengths_scaled_by": 0.9935, "ballistic_conductance_along": {"[0001]": {"in_quanta_of_2e2_over_h": 4.52, "per_area_of_the_cross_section_per_fOhm_m2": 0.293, "the_bulk's_per_fOhm_m2": 0.475, "over_the_bulk's": 0.616, "quanta_with_the_chemical_potential_shifted_by_eV": {"-0.2": 7.79, "-0.1": 6.06, "+0.1": 4.48, "+0.2": 5.24}, "conductivity_over_the_bulk's_if_all_states_had_one_lifetime": 0.361}}, "density_of_states_at_the_chemical_potential_per_eV_and_atom_of_the_conductor": 0.255, "the_bulk's_density_of_states": 0.199}}, "agreement_on_the_conductance_per_area": {"[0001]": {"range_across_methods_as_percent_of_their_mean": 7, "it_is": "below the bulk's in every method"}}, "inside_the_wire": {"about": "In r²SCAN. The shares of the conductance along [0001] weigh each state by its projections on the atoms' spheres, which favour d orbitals.", "a_bond_joins_atoms_of_the_ideal_cut_within_A": 3.06, "percent_of_the_bulk's_bonds_lost": 21, "mean_change_in_a_bond's_length_percent": -1.1, "widest_distance_across_between_nuclei_A": 11.2, "percent_of_atoms_that_lost_a_bond": 57, "percent_of_the_conductance_on_those": 65}, "structure_in_r²SCAN": {"repeat_A": [[3.5042, 0.0, 0.0]], "currents'_directions": {"[0001]": [1.0, 0.0, 0.0]}, "atoms_A": [["Si", 0.0, 6.329, 10.877], ["Pd", 0.0, 5.327, 8.583], ["Pd", 1.752, 4.613, 10.626], ["Pd", 1.752, 7.389, 9.509], ["Si", 0.0, 2.982, 8.899], ["Si", 1.752, 6.285, 7.107], ["Pd", 0.0, 4.902, 12.774], ["Pd", 1.752, 7.139, 12.914], ["Pd", 0.0, 8.675, 11.301], ["Pd", 1.752, 3.759, 7.039], ["Pd", 0.0, 7.951, 7.403], ["Pd", 0.0, 2.51, 11.202], ["Si", 1.752, 3.204, 12.848], ["Si", 0.0, 9.717, 9.045], ["Pd", 0.0, 5.547, 5.625], ["Pd", 1.752, 1.103, 9.351], ["Si", 0.0, 6.501, 14.634], ["Si", 1.752, 9.663, 12.78], ["Pd", 0.0, 1.482, 7.151], ["Pd", 1.752, 10.61, 10.339], ["Pd", 0.0, 8.859, 14.257], ["Pd", 1.752, 4.893, 14.886], ["Pd", 1.752, 10.212, 7.319], ["Pd", 1.752, 7.988, 5.227], ["Si", 0.0, 3.153, 5.53], ["Pd", 0.0, 2.367, 14.134], ["Pd", 1.752, 0.682, 12.335], ["Si", 0.0, 0.152, 10.785], ["Si", 0.0, 9.545, 5.619], ["Pd", 0.0, 11.209, 12.574]]}, "run_times": ["r²SCAN relaxation of a bulk crystal, in VASP, 2 runs (9 atoms): 97 to 179 s each on 16 vCPUs (AMD EPYC, Intel Xeon).", "r²SCAN bands of a bulk crystal, in VASP (9 atoms): 724 s on 32 vCPUs (AMD EPYC).", "PBEsol relaxation of a bulk crystal, in VASP, 2 runs (9 atoms): 49 to 246 s each on 16 vCPUs (AMD EPYC).", "PBEsol bands of a bulk crystal, in VASP (9 atoms): 239 s on 32 vCPUs (AMD EPYC).", "RPBE relaxation of a bulk crystal, in VASP, 2 runs (9 atoms): 89 to 162 s each on 16 vCPUs (AMD EPYC).", "RPBE bands of a bulk crystal, in VASP (9 atoms): 246 s on 32 vCPUs (AMD EPYC).", "PBEsol bands with spin–orbit coupling of a bulk crystal, in VASP (9 atoms): 772 s on 32 vCPUs (AMD EPYC).", "PBEsol relaxation of a wire, in VASP, 2 runs (30 atoms): 1,150 to 1,486 s each on 32 vCPUs (AMD EPYC).", "r²SCAN relaxation of a wire, in VASP (30 atoms): 2,691 s on 32 vCPUs (AMD EPYC).", "r²SCAN single point of a wire, in VASP, 4 runs (30 atoms): 895 to 2,195 s each on 32 vCPUs (AMD EPYC, Intel Xeon).", "r²SCAN bands of a wire, in VASP (30 atoms): 2,060 s on 32 vCPUs (Intel Xeon).", "r²SCAN single point of a bulk crystal, in VASP (9 atoms): 136 s on 16 vCPUs (Intel Xeon).", "PBEsol bands of a wire, in VASP (30 atoms): 1,501 s on 32 vCPUs (AMD EPYC).", "PBEsol single point of a bulk crystal, in VASP (9 atoms): 63 s on 16 vCPUs (AMD EPYC).", "RPBE bands of a wire, in VASP (30 atoms): 1,654 s on 32 vCPUs (AMD EPYC).", "RPBE single point of a bulk crystal, in VASP (9 atoms): 77 s on 16 vCPUs (AMD EPYC).", "PBEsol bands with spin–orbit coupling of a wire, in VASP (30 atoms): 7,951 s on 32 vCPUs (Intel Xeon)."]}